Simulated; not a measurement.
{"formula": "Ta2VSb", "space_group": "Ama2", "property": "orbital make-up of the electronic states", "method": {"name": "r²SCAN, with Löwdin's projections of the states", "program": "our DFT code", "known_error": "In our tests on 61 crystals, our DFT code and VASP agreed within 0.05 eV on a centre and 1 point on a share nine times in ten, but another choice of orbitals often changes a share by 10 to 60% of itself, and typically moves a centre by 0.1 eV, or by 0.3 for an early metal's d and 0.7 for a metal's p."}, "notes": ["Our DFT code projects the states on free atoms' orbitals, made orthogonal by Löwdin's method, and our own script averages over energy, so counts and shares are approximate.", "A shell's centre is the mean energy of the middle 80% of its filled states, over all its element's atoms, and its marks are the means around their 10% and 90% points. Its count includes its share of the bonds, so a formally empty shell has one too.", "Energies are from the Fermi level, and states are counted down to −17 eV. A shell may have gaps between its marks, so its centre is a mean and needn't be a level. Weight in a distant band can pull a mark far out, and the centre too.", "Densities of states are of both spins, and are converged to about 5%, except beside narrow peaks and in dips. Those at the Fermi level are averaged over about 0.1 eV, so beside a steep edge they take in its tail.", "The rest of the states lies in shells that aren't named, such as most elements' outer s, or in no orbital, as between the atoms. Most metals' empty p shells aren't projected on, so their neighbours' counts and shares take in part of that weight.", "These states are calculated without spin–orbit coupling, which would split Sb 5p and Ta 5d."], "values": {"filled_shells": {"Ta 5d": {"electrons_per_atom": 4.2, "centre_eV": -2.17, "lower_mark_eV": -5.4, "upper_mark_eV": -0.5}, "V 3d": {"electrons_per_atom": 4.0, "centre_eV": -1.39, "lower_mark_eV": -3.7, "upper_mark_eV": -0.3}, "Sb 5s": {"electrons_per_atom": 1.4, "centre_eV": -11.05, "lower_mark_eV": -11.7, "upper_mark_eV": -8.0}, "Sb 5p": {"electrons_per_atom": 3.5, "centre_eV": -4.64, "lower_mark_eV": -6.4, "upper_mark_eV": -2.0}}, "states_at_the_fermi_level_per_eV_per_atom": 0.36, "mean_states_per_eV_per_atom_in_ranges_from_the_fermi_level": {"−1.5 to 0 eV": 1.01, "−0.3 to 0 eV": 0.69, "0 to 0.3 eV": 0.28, "0 to 1.5 eV": 0.54}, "shares_at_the_fermi_level_percent": {"V 3d": 49, "Ta 5d": 45, "Sb 5p": 1, "the rest": 5}, "states_at_the_fermi_level_per_eV_per_atom_of_its_element": {"Ta 5d": 0.32, "V 3d": 0.69, "Sb 5s": 0.002, "Sb 5p": 0.019}}, "structure": {"cell": {"a": 5.217, "b": 7.247, "c": 7.291}, "sites": [["Ta", "4a", 0, 0, 0], ["Ta", "4b", 0.25, 0.1233, 0.3671], ["V", "4b", 0.25, 0.3702, 0.1167], ["Sb", "4b", 0.25, 0.2397, 0.7439]], "relaxed_in": "r²SCAN", "starting_structure": "a calculated one from the Open Quantum Materials Database"}, "ground_state": {"method": "r²SCAN", "program": "our DFT code", "energy_above_hull_meV_per_atom": 34, "magnetic_order": "none"}, "notes_on_the_results": {"notes": ["Within 1.5 eV of the Fermi level the density of states, per eV and atom and averaged over about 0.1 eV, is highest (1.37) at −0.55 eV. It stays above half of that from −2.68 to −0.18 eV, which reaches beyond those 1.5 eV. Within 1.5 eV of the Fermi level it is lowest (0.27) at +0.15 eV."]}, "run_times": {"this_property": ["Our DFT code, r²SCAN single point with density of states (8 atoms, 7×7×7 k-mesh, 13×13×13 k-mesh for the density of states): 39 s on 16 vCPUs (AMD EPYC)."]}}